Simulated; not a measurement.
{"formula": "Ti4Co2Ni3", "space_group": "C2/m", "property": "Bader charges", "method": {"name": "r²SCAN, with Bader's analysis of the density", "program": "our DFT code", "known_error": "In our tests on over 100 crystals, our DFT code's and VASP's mean charges of an element differed by 0.01 e in the median, and by about 0.3 e at most, in perchlorates, where our DFT code's match a calculation with all the electrons."}, "notes": ["Sites are numbered by element in the order of the structure's list, and are given only where an element's atoms differ by 0.05 e or more.", "A Bader charge is not an oxidation state: in a salt it's usually smaller, and in an alloy it also counts how the atoms share the space.", "Our own script averages the atoms' charges, and gives any maximum of the density on a bond between two like atoms of a non-metal or metalloid to those atoms.", "Electrons between the atoms, as in an electride, count as an atom's unless the density has a maximum there.", "The remaining notes are on the crystal's structure and ground state.", "r²SCAN puts the magnetic metals Cr, Fe and Co too low in energy beside many of their compounds, so one that has been made can seem unstable, most of all where that element is among its competing phases.", "r²SCAN can give a metal moments that are too large, or that the real one lacks, and can choose the wrong order."], "values": {"mean_charges_e": {"Ti": 1.27, "Co": -1.02, "Ni": -1.02}, "charges_of_unlike_sites_e": {"Ni1": -1.28, "Ni2": -0.89}, "mean_basin_volumes_Å3": {"Ti": 10.0, "Co": 15.7, "Ni": 15.1}}, "structure": {"cell": {"a": 7.759, "b": 3.937, "c": 7.752, "beta": 100}, "sites": [["Ti", "4i", 0.034, 0, 0.3377], ["Ti", "4i", 0.3421, 0, 0.1143], ["Co", "4i", 0.3111, 0, 0.7777], ["Ni", "2a", 0, 0, 0], ["Ni", "4i", 0.3392, 0, 0.4534]], "relaxed_in": "r²SCAN", "starting_structure": "a calculated one from the Alexandria database"}, "ground_state": {"method": "r²SCAN", "program": "our DFT code", "energy_above_hull_meV_per_atom": 120, "magnetic_order": "ferrimagnetic"}, "run_times": {"this_property": ["Our DFT code, r²SCAN single point with Bader charges (9 atoms, 784 k-points, spin-polarised): 66 s on 16 vCPUs (AMD EPYC)."]}}